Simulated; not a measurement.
{"formula": "CdCr4Se8", "space_group": "F-43m", "property": "electric field gradients and quadrupole couplings", "method": {"name": "r²SCAN", "program": "dft", "known_error": "In our tests on 74 crystals, none a known magnet or with a U, 83 quadrupole couplings lay typically 10% from the measured ones, but small ones can be far off, and in four salts with nearly degenerate d orbitals Fe's Mössbauer splittings were mostly 1.6 to 3 times too large."}, "notes": ["The gradients are for atoms at rest. Vzz is the tensor's principal value of largest size. A coupling is the size of eQVzz/h, for the isotope's tabulated quadrupole moment Q (Stone, IAEA, INDC(NDS)-0833, 2021). A site's number counts its element's sites in the structure's order.", "The gradients are those of the magnetic state, whose order, uneven filling of the orbitals or slight distortion can give a site a gradient or an asymmetry that the structure's symmetry forbids. Where it makes a site's atoms differ, the largest is given. An NQR line leaves out the hyperfine field of that order, which would split it.", "The remaining notes are on the crystal's structure and ground state.", "Without a U, r²SCAN can turn an insulating sulfide or selenide with moments into a metal, as r²SCAN did GaV₄S₈ in our tests, though most such metals had no gap in HSE06 either.", "r²SCAN can give a metal moments that are too large, or that the real one lacks, and can choose the wrong order."], "caution": "Some of these results are doubtful; see the notes after them.", "structure": {"cell": {"a": 10.527}, "sites": [["Cd", "4a", 0, 0, 0], ["Cr", "16e", 0.382, 0.382, 0.382], ["Se", "16e", 0.14, 0.14, 0.14], ["Se", "16e", 0.6194, 0.6194, 0.6194]], "relaxed_in": "r²SCAN", "starting_structure": "a calculated one from the Alexandria database"}, "values": {"sites": {"Cd": {"Vzz_1e21_V_per_m2": 0.0}, "Cr": {"Vzz_1e21_V_per_m2": 0.37, "asymmetry": 0.0, "Vzz_axis": "along ⟨111⟩", "isotope": "53Cr", "quadrupole_coupling_size_MHz": 1.33, "highest_NQR_line_MHz": 0.663}, "Se1": {"Vzz_1e21_V_per_m2": 2.44, "asymmetry": 0.0}, "Se2": {"Vzz_1e21_V_per_m2": -6.56, "asymmetry": 0.0}}}, "ground_state": {"method": "r²SCAN", "program": "dft", "energy_above_hull_meV_per_atom": 43, "magnetic_order": "ferromagnetic"}, "notes_on_the_results": {"notes": ["Among the atoms of Cr, Vzz lies along 4 different directions.", "By Löwdin's projections, Cr's d orbitals hold 4.75 electrons, and dxy + dx²−y² − (dxz + dyz)/2 − dz² is 0.00, with z along the axis of Vzz. These counts move charge from anions to cations, so they compare only between sites with like neighbours, and to about 0.03 electron. A positive imbalance makes Vzz more positive, but uneven p orbitals, which aren't counted, often outweigh it.", "At Se1 and Se2, a coarser mesh of k-points may change the gradient by up to a quarter, or by 0.04 × 10²¹ V/m² where it is small."]}, "run_times": {"this_property": ["r²SCAN single point with electric field gradients (13 atoms, 9×9×9 k-mesh, spin-polarised): 27 s on 16 vCPUs (Intel Xeon).", "r²SCAN single point with electric field gradients (13 atoms, 7×7×7 k-mesh, spin-polarised): 2.1 min on 4 vCPUs (Intel Xeon).", "r²SCAN single point (13 atoms, 7×7×7 k-mesh, spin-polarised): 2.6 min on 4 vCPUs (Intel Xeon).", "Together these used 26 vCPU-minutes."]}}